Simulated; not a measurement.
{"formula": "Ba2Cu4SnSb3", "space_group": "P-4m2", "property": "Bader charges", "method": {"name": "r²SCAN, with Bader's analysis of the density", "program": "our DFT code", "known_error": "In our tests on over 100 crystals, our DFT code's and VASP's mean charges of an element differed by 0.01 e in the median, and by about 0.3 e at most, in perchlorates, where our DFT code's match a calculation with all the electrons."}, "notes": ["Sites are numbered by element in the order of the structure's list, and are given only where an element's atoms differ by 0.05 e or more.", "A Bader charge is not an oxidation state: in a salt it's usually smaller, and in an alloy it also counts how the atoms share the space.", "Our own script averages the atoms' charges, and gives any maximum of the density on a bond between two like atoms of a non-metal or metalloid to those atoms.", "Electrons between the atoms, as in an electride, count as an atom's unless the density has a maximum there.", "The values leave out spin–orbit coupling.", "The remaining notes are on the crystal's structure and ground state.", "r²SCAN puts grey tin, the reference for Sn, about 0.1 eV per atom too far below white tin, the metal (against the real difference in Mehl et al., arXiv:2010.07168). So a metal's formation energy can be about 0.1 eV too high for each Sn atom, as our fit to measured intermetallics also finds, with a wide scatter. That changes its energy above the hull only where elemental Sn is a competing phase."], "values": {"mean_charges_e": {"Ba": 1.26, "Cu": -0.13, "Sn": -0.09, "Sb": -0.63}, "charges_of_unlike_sites_e": {"Cu1": -0.05, "Cu2": -0.04, "Cu3": -0.22, "Sb1": -0.46, "Sb2": -0.71}, "mean_basin_volumes_Å3": {"Ba": 25.9, "Cu": 16.9, "Sn": 26.4, "Sb": 29.9}}, "structure": {"cell": {"a": 4.655, "c": 10.863}, "sites": [["Ba", "2g", 0, 0.5, 0.2376], ["Cu", "1a", 0, 0, 0], ["Cu", "1b", 0.5, 0.5, 0], ["Cu", "2g", 0, 0.5, 0.6305], ["Sn", "1c", 0.5, 0.5, 0.5], ["Sb", "1d", 0, 0, 0.5], ["Sb", "2g", 0, 0.5, 0.875]], "relaxed_in": "r²SCAN", "starting_structure": "a calculated one from the Alexandria database"}, "ground_state": {"method": "r²SCAN", "program": "our DFT code", "energy_above_hull_meV_per_atom": 5, "magnetic_order": "none"}, "run_times": {"this_property": ["Our DFT code, r²SCAN single point with Bader charges (10 atoms, 384 k-points): 50 s on 4 vCPUs (AMD EPYC)."]}}